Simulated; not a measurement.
{"molecule": "SiF", "what": "The cross section and rate for the ionisation of fluorosilylidyne radical by electrons, with its polarisability, in the gas", "formula": "FSi", "about": "Each species is calculated as one molecule in vacuum, in its lowest form found. Molecules are chosen to fill series, and some have never been made.", "series": ["The ions of MF, in the gas", "The ions of SiX, in the gas", "The ions of SiHₙF, in the gas", "The ions of SiMeₙF, in the gas", "The ions of SiFₙ, in the gas", "The ions of SiFClₙ, in the gas", "The ions of SiFBrₙ, in the gas", "The ions of SiFIₙ, in the gas", "The ions of SiF(NH2)ₙ, in the gas", "The ions of SiF(NMe2)ₙ, in the gas", "The ions of SiF(OH)ₙ, in the gas", "The ions of SiF(OMe)ₙ, in the gas"], "method": {"structure": "The lowest form found of the neutral, a doublet, from starts that the learned potential OrbMol-v2 proposed. It was relaxed in ωB97X-D3(BJ), in PySCF.", "cross_section": "The binary-encounter-Bethe (BEB) model of Kim and Rudd (Phys. Rev. A 50, 3954), a formula with no fitted constant, on the binding and kinetic energies of Hartree–Fock orbitals from PySCF 2.15.1. Those are in def2-TZVP. The level with the largest share (96%) of the orbital that ωB97X-D3(BJ)'s ion lacks is moved to ωB97M-V's vertical ionisation energy, as is any that lies above that, and the others keep Hartree–Fock's energies, which are often too deep. The rates depend strongly on those levels, so they're rougher than the peak. It's the total over all the ions that a collision gives, but leaves out excitation followed by autoionisation. Orbitals of like energies are listed together. Atoms beyond Ne have that basis uncontracted, and SBKJC core potentials, after Huo and Kim (Chem. Phys. Lett. 319, 576). Ionisation from those cores is left out.", "on_G₀W₀'s_levels": "The same sum, on ωB97X-D3(BJ)'s orbitals in that basis, with their binding energies from PySCF's G₀W₀ (density-fitted, by analytic continuation), and with no level moved. Each estimates a band of the photoelectron spectrum, without spin–orbit coupling, though beyond about 20 eV a real band often breaks up into satellites. Levels that DFT puts deeper than 40 eV only keep DFT's energies, and are marked so. A level's make-up is Löwdin's, in the free atoms' orbitals. Each spin has levels of its own, which only roughly stand for the ion's multiplets.", "dipole_and_polarisability": "ωB97M-V without its VV10 term, in PySCF, with all electrons in x2c-TZVPPall and diffuse functions. The polarisability is the electronic part alone, from the dipole in small static fields."}, "checks_against_measurements": ["On 13 measured peak cross sections of main-group molecules (etchants, CO2 and halides of Si, Ga, Ge and Sn), BEB on Hartree–Fock's levels is off by a mean of 1.54 Å² (20.6%), and it misses the limits that were set beforehand (20% in values, 50% in their differences, and 85% of those with the right sign). Its mean signed error is -9.8%, and its largest is 3.71 Å². Its differences between related molecules are 38% off, and 10 of the 11 that are clearly not zero have the right sign. On those 13, BEB on G₀W₀'s levels is off by 22.7%, and misses the limits too. On 7 more (alcohols, oxides of nitrogen and C2H2), which are too few to judge, the two are off by 12.5% and 20.6%, or 16.1% and 19.5% with a rough value for SiMe4.", "The rates, and the cross sections away from the peak, aren't checked.", "On 240 measured photoelectron bands up to 20 eV, of 50 small closed-shell molecules with no metal (matched in order), G₀W₀ is off by a mean of 0.24 eV (1.6%) and at most 1.0 eV, which passes the limit of 3% that was set beforehand. On 58 measured first bands of closed shells, many with heavy atoms, G₀W₀ is off by a mean of 0.15 eV (1.3%) and at most 0.5 eV, which passes the limit of 3% that was set beforehand. Radicals' aren't checked.", "On 16 measured polarisabilities (of hydrides, halides, three metallocenes and OsO4), ωB97M-V is off by a mean of 0.31 Å³ (3.6%), which passes the limit of 6% that was set beforehand, as do its trends. It had no case like this one, so this counts as unchecked."], "vertical_ionisation_energy_eV": {"ωB97M-V": 7.26, "PBE0-D3(BJ)": 7.63, "r²SCAN-D4": 7.66, "B2GP-PLYP-D3(BJ)": 7.44, "CCSD(T)": 7.47}, "Hartree–Fock_orbitals_[binding_eV,kinetic_eV,electrons]": [[7.8, 16.4, 1, "moved to the ionisation energy"], [11.8, 17.0, 1], [13.6, 22.8, 1], [17.9, 79.3, 3], [18.6, 80.7, 1], [20.3, 71.9, 1], [20.7, 67.2, 1], [43.3, 102.8, 2], [715.5, 1013.4, 2]], "BEB_cross_section_Å²": {"8 eV": 0.156, "10 eV": 0.573, "12 eV": 0.928, "15 eV": 1.53, "20 eV": 2.39, "30 eV": 3.61, "50 eV": 4.41, "70 eV": 4.51, "100 eV": 4.3, "200 eV": 3.38, "500 eV": 2.0, "1000 eV": 1.22}, "its_peak": {"eV": 66, "Å²": 4.51}, "BEB_rate_coefficient_for_Maxwellian_electrons_m³_per_s": {"kT = 2 eV": {"value": 5.7e-16, "with_the_methods'_highest_and_lowest_ionisation_energies": [4.3e-16, 5.7e-16]}, "kT = 3 eV": {"value": 2.7e-15, "with_the_methods'_highest_and_lowest_ionisation_energies": [2.2e-15, 2.7e-15]}, "kT = 5 eV": {"value": 1.1e-14, "with_the_methods'_highest_and_lowest_ionisation_energies": [9.8e-15, 1.1e-14]}, "kT = 10 eV": {"value": 4.1e-14, "with_the_methods'_highest_and_lowest_ionisation_energies": [3.8e-14, 4.1e-14]}}, "on_G₀W₀'s_levels": {"G₀W₀_levels_[binding_eV,kinetic_eV,electrons,make-up]": [[7.5, 18.4, 1, "91% Si 3p"], [12.1, 23.3, 1, "71% Si 3s"], [13.2, 28.7, 1, "66% Si 3s, 21% F 2p"], [16.0, 79.1, 3, "93% F 2p"], [16.3, 79.7, 1, "93% F 2p"], [18.6, 65.8, 2, "74% F 2p, 20% Si 3s"], [37.3, 103.2, 2, "87% F 2s"], [673.9, 1012.9, 2, "100% F 1s", "DFT's"]], "BEB_cross_section_Å²": {"8 eV": 0.0854, "10 eV": 0.452, "12 eV": 0.765, "15 eV": 1.32, "20 eV": 2.27, "30 eV": 3.57, "50 eV": 4.5, "70 eV": 4.66, "100 eV": 4.49, "200 eV": 3.57, "500 eV": 2.13, "1000 eV": 1.3}, "its_peak": {"eV": 69, "Å²": 4.66}, "BEB_rate_coefficient_for_Maxwellian_electrons_m³_per_s": {"kT = 2 eV": 4.5e-16, "kT = 3 eV": 2.3e-15, "kT = 5 eV": 1e-14, "kT = 10 eV": 4e-14}, "agreement": "Its first level, at 7.52 eV, is 4% above ωB97M-V's vertical ionisation energy without its spin–orbit shift. Its peak is 3% above that on Hartree–Fock's levels, and its rate at kT = 3 eV is 16% below theirs."}, "in_ωB97M-V": {"dipole_moment_D": 0.95, "mean_polarisability_Å³": 5.77}, "atoms_in_ωB97X-D3(BJ)_Å": "Si 0.000 0.000 0.000; F -0.198 0.721 1.432", "run_times": ["ωB97X-D3(BJ) relaxations of a neutral species, with its vibrations, and its single points in four functionals and with spin–orbit coupling, and its ions at that structure, its Hartree–Fock orbitals and its dipole in small fields, in PySCF (2 atoms): 58 s on 4 vCPUs (Intel Xeon).", "ωB97X-D3(BJ) single points of a neutral and its cation, with the neutral's Hartree–Fock orbitals and G0W0 levels, in PySCF (2 atoms): 11 s on 4 vCPUs (AMD EPYC)."]}